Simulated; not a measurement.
{"what": "Modifying a surface, as before an etch: added HCl, on bare GaAs(110)", "coverage": "12 HCl molecules in the cell, which is 8.9 per nm², or 2 for each (1×1) cell of the unreconstructed face", "series": "The coverage changes, through 1, 3, 6, 9 and 12 in the cell.", "method": "Plane-wave PAW DFT in our DFT code, with a smooth cutoff centred on 570 eV, a Γ-centred 3×3 mesh, a dipole correction, and Gaussian smearing of 0.02 eV, extrapolated to zero. Slabs and gases were relaxed in r²SCAN+rVV10. RPBE, rev-vdW-DF2 and HSE06 are single points on the r²SCAN+rVV10 structures and lattice, and of those only rev-vdW-DF2 has dispersion. The cell keeps the untreated lattice, so a modified layer can be strained. Energies have no zero-point, thermal or spin–orbit terms, and none is a barrier. Each slab's energy had a search for lower electronic states, spin-polarised ones included (a lighter one in HSE06). Each gas is the lowest of a few shapes, in each functional's own lowest spin, which needn't be the measured ground state.", "starting_surface": "Ga₃₀As₃₀, over 135.3 Å². The slab was cut from the bulk crystal, with 5 atomic layers and a bare, relaxed back. The lowest 2 are held.", "search": "Basin hopping with short anneals, on the learned potentials PET-MAD-XS and PET-MAD-S (1.6), which have no spin, tried 19,186 structures, with the added atoms on the surface, in its bonds and beneath it. From the lowest, 200 more were tried on another learned potential. The lowest structures on like materials and with other added elements were also tried here, first on a learned potential. The structure shown was missed by this coverage's own search, and made from the lowest with another element in the added one's place. The surface's own atoms could move, but none was added or lost. A structure didn't count if a molecule had come off (but for a hydride that hydrogen bonds hold), if two like added atoms had bonded, if one lay among the held atoms, or if it stood over 6 Å above the starting top. DFT calculated 22 of them and relaxed 16, with PET-MAD-S choosing the optimiser's steps. The lowest in this cell needn't be the real surface's form, nor one that it can reach.", "known_errors": "This kind's check against measurements passed for structures, and missed for energies and levels. In r²SCAN+rVV10, 25 bond lengths of adatoms on metals, Si and Ge were off by a mean 1.3% (0.03 Å), and the commonest site was right in all 30 layers, though for I on Ni(100) the lowest structure was a rebuilt one, and not the measured overlayer. It overbound H, O, Cl and I on metals by a mean 12% of the bond to the free atom (0.41 eV in 14 cases, against a mark of 8%), and by 28% in the four with a halogen. On those 14, rev-vdW-DF2 erred by 12% and RPBE by 5%. They take the lowest calculated coverage, which can be below the measured one. In r²SCAN+rVV10, eight changes of a work function, ionisation energy or electron affinity were off by a mean 38% (0.51 eV, against a mark of 25%), and 11 of 12 measured signs were right. The largest error was 87% (2.6 eV), for O on diamond, where the search found a rebuilt layer that the real surface needn't have. No binding energy was checked on a semiconductor. Against nine measured enthalpies of reactions among main-group gases, the bare electronic energies were off by a mean 2% (0.16 eV) in r²SCAN+rVV10, 8% in RPBE, 5% in rev-vdW-DF2 and 2% in HSE06. Against four of tungsten's fluorides, which also lack spin–orbit coupling, r²SCAN+rVV10 overbound by a mean 7% (0.9 eV). Removal energies haven't been checked against measurements, and aren't etch rates. They can jump by several eV between coverages, with how well the hole heals. Of about 1,600 whose remaining atoms another calculation also reached, a fifth were over 10% lower with the rest in its lowest known form. RPBE's removal energies can be far below the others'. In one test each on Si, TiN and HfO₂, relaxing the slabs in RPBE at its own volume raised them by 1, 5 and 19% (up to 0.65 eV), which closed under a fifth of that difference. A second search, twice as hard and from another seed, ended over 0.05 eV a cell above or below the first in 3 of 78 plain overlayers, and in 33 of 76 rebuilt layers. Those 33 differed by a median 3% of the mean reaction energy (0.04 eV), and four by over 10%. On the same structures and one k-point, VASP differed from our DFT code by a mean 0.7% in both 173 reaction energies (0.01 eV) and 100 removal energies (0.03 eV). Lower structures can still have been missed. A rebuilt layer's shift of levels depends on the structure that its search ended in, which all the methods share. In 76 such layers a second search moved it by a mean 22% (0.24 eV) in r²SCAN+rVV10, and by up to 2 eV, with a change of sign. It moved 78 plain overlayers' shifts by a mean 4%, and seven of those by 0.05 to 0.5 eV.", "lowest_structure_in_r²SCAN+rVV10": "Back bonds broken in the cell: 11. Added atoms that lie beneath a neighbour: 1. Atoms other than H, N, O, S and halogens that lie over 1.2 Å from the starting places that they best match: 3 As (up to 6.6 Å; 3 lifted by over 1.5 Å, and at most 3.7) and 3 Ga (up to 5.1 Å; 3 lifted by over 1.5 Å, and at most 4.6). Still whole: 0 of the 12 HCl. New bonds among the surface's own atoms: 4 As–Ga.", "reaction_energies_eV (negative is downhill)": [{"reaction": "HCl(g) → HCl(surface, split or whole)", "mean_from_the_starting_surface": {"r²SCAN+rVV10": -0.97, "RPBE": -0.49, "rev-vdW-DF2": -0.82, "HSE06": -0.75}, "methods_on_its_sign": "they agree", "mean_from_9_to_12_in_the_cell": {"r²SCAN+rVV10": -0.61, "RPBE": -0.37, "rev-vdW-DF2": -0.59, "HSE06": -0.45}}], "taking_off_an_atom": {"about": "The energy to take one atom of the surface into the gas, alone or with ligands from within 5 Å. PET-MAD-S ranked up to 12 unlike atoms that have enough within that reach, mostly with only their own and the nearest others, and DFT relaxed what the easiest of those left behind. That had no further search, so each value is an upper bound on its reaction's energy in this cell. A lone atom was taken from a modified site. Bonds and moves are net changes, since a like atom can drop into the hole. Only these products were tried.", "from_this_surface": [{"leaves_as": "GaCl₃(g)", "its_unpaired_electrons_in_r²SCAN+rVV10": 0, "energy_eV": {"r²SCAN+rVV10": 1.52, "RPBE": 0.36, "rev-vdW-DF2": 1.37, "HSE06": 0.85}, "methods_on_the_sign": "they agree", "bonds_cut": {"Ga–Cl": 3}, "net_bonds_gained_by_the_rest": {"Ga–Cl": 1}, "its_ligands": "It had 3 of its 3 ligands, but by the net change it left 1 of those behind, and took 1 from other atoms.", "atoms_tried": 5, "largest_move_of_the_rest_Å": 1.62}], "from_the_starting_surface": [{"leaves_as": "Ga(g)", "its_unpaired_electrons_in_r²SCAN+rVV10": 1, "energy_eV": {"r²SCAN+rVV10": 5.01, "RPBE": 3.89, "rev-vdW-DF2": 4.36, "HSE06": 4.7}, "methods_on_the_sign": "they agree", "bonds_cut": {"As–Ga": 3}, "net_bonds_gained_by_the_rest": {"As–As": 1}, "atoms_tried": 2, "largest_move_of_the_rest_Å": 1.27}], "gave_no_value": ["AsCl₃"]}, "the_modified_layer": {"about": "All in r²SCAN+rVV10, as means over each group. For the surface's own atoms, two numbers are the values before and after the modification. Bonds are judged by distance. A back bond joins two of the starting surface's atoms, other than H and terminal groups, and counts as broken once it's 25% longer or another atom has gone into it. ICOHP (more negative for a stronger covalent bond, and not a bond energy) and the bond order ICOBI come from our DFT code's own, still provisional projection, and compare only between bonds of the same elements. Bader's charges are left out where their basins are in doubt. Löwdin's depend on the projection, and show only trends.", "added_atoms": [{"atoms": "10 Cl, bonded to 1 Ga", "height_over_those_Å": 1.13, "Bader_charge_e": -0.61, "Löwdin_charge_e": -0.29, "Cl–Ga": {"length_Å": 2.178, "ICOHP_eV": -6.44, "ICOBI": 0.86}}, {"atoms": "1 Cl, bonded to 2 Ga", "height_over_those_Å": 1.08, "Bader_charge_e": -0.58, "Löwdin_charge_e": -0.14, "Cl–Ga": {"length_Å": 2.352, "range_Å": [2.25, 2.46], "ICOHP_eV": -4.36, "ICOBI": 0.56}}, {"atoms": "1 Cl, bonded to 1 Ga, with at least one of those over 0.6 Å above it", "height_over_those_Å": -1.89, "Bader_charge_e": -0.62, "Löwdin_charge_e": -0.31, "Cl–Ga": {"length_Å": 2.18, "ICOHP_eV": -6.21, "ICOBI": 0.8}}, {"atoms": "12 H, bonded to 1 As", "height_over_those_Å": 0.73, "Bader_charge_e": -0.14, "Löwdin_charge_e": 0.08, "H–As": {"length_Å": 1.499, "ICOHP_eV": -6.22, "ICOBI": 0.94}}], "lowest_and_highest_added_atom_over_the_starting_top_Å": [-1.1, 5.42], "mean_distance_to_the_nearest_like_added_atom_Å": {"H": 2.89, "Cl": 3.73}, "the_surface's_atoms": [{"atoms": "5 As, bonded to 1 H of the added atoms", "rise_Å": -0.17, "Bader_charge_e": [-0.71, -0.29], "change_of_Löwdin_charge_e": 0.18, "back_bonds_an_atom": {"before": 3.6, "kept": 3.0, "broken": 0.6}, "kept_back_bonds": {"to": "Ga", "length_Å": [2.447, 2.436], "ICOHP_eV": [-5.05, -5.1], "ICOBI": [0.848, 0.819]}}, {"atoms": "1 lifted As, bonded to 1 H of the added atoms", "rise_Å": 1.62, "Bader_charge_e": [-0.63, -0.14], "change_of_Löwdin_charge_e": -0.01, "back_bonds_an_atom": {"before": 3.0, "kept": 1.0, "broken": 2.0, "new": {"Ga": 1.0}}, "kept_back_bonds": {"to": "Ga", "length_Å": [2.417, 2.408], "ICOHP_eV": [-5.55, -5.28], "ICOBI": [0.986, 0.884]}}, {"atoms": "2 lifted As, bonded to 3 H of the added atoms", "rise_Å": 2.74, "Bader_charge_e": [-0.63, 0.74], "change_of_Löwdin_charge_e": 0.56, "back_bonds_an_atom": {"before": 3.0, "kept": 0.0, "broken": 3.0, "new": {"Ga": 1.0}}}, {"atoms": "5 Ga, bonded to 1 Cl of the added atoms", "rise_Å": 0.14, "Bader_charge_e": [0.71, 1.02], "change_of_Löwdin_charge_e": 0.12, "back_bonds_an_atom": {"before": 3.6, "kept": 3.0, "broken": 0.6}, "kept_back_bonds": {"to": "As", "length_Å": [2.442, 2.441], "ICOHP_eV": [-5.12, -4.97], "ICOBI": [0.847, 0.786]}}, {"atoms": "1 lifted Ga, bonded to 1 Cl of the added atoms", "rise_Å": 2.45, "Bader_charge_e": [0.68, 1.0], "change_of_Löwdin_charge_e": 0.04, "back_bonds_an_atom": {"before": 3.0, "kept": 0.0, "broken": 3.0, "new": {"As": 3.0}}}, {"atoms": "1 lifted Ga, bonded to 3 Cl of the added atoms", "rise_Å": 4.57, "Bader_charge_e": [0.68, 1.34], "change_of_Löwdin_charge_e": 0.32, "back_bonds_an_atom": {"before": 3.0, "kept": 1.0, "broken": 2.0}, "kept_back_bonds": {"to": "As", "length_Å": [2.417, 2.408], "ICOHP_eV": [-5.55, -5.28], "ICOBI": [0.986, 0.884]}}, {"atoms": "1 lifted Ga, bonded to 4 Cl of the added atoms", "rise_Å": 4.08, "Bader_charge_e": [0.68, 1.65], "change_of_Löwdin_charge_e": 0.43, "back_bonds_an_atom": {"before": 3.0, "kept": 0.0, "broken": 3.0}}], "broken_back_bonds_in_the_cell": 11}, "levels_eV": {"about": "The edges are the highest filled and lowest empty levels on the mesh, from the vacuum over the top face. The whole slab's are often states of its untreated back, so the upper half's take only levels with a third or more of their weight above about the starting slab's middle, and can jump by 1 eV or more as a level crosses that share. They are a thin slab's, which may be surface states, and aren't the bulk's ionisation energy or electron affinity.", "edges": {"r²SCAN+rVV10": {"before": {"whole_slab": [-5.17, -4.08], "upper_half": [-5.17, -4.08]}, "after": {"whole_slab": [-6.34, -5.02], "upper_half": [-6.34, -4.68]}}, "HSE06": {"before": {"whole_slab": [-5.33, -3.91], "upper_half": [-5.33, -3.91]}, "after": {"whole_slab": [-6.59, -4.92], "upper_half": [-6.59, -4.52]}}}, "rise_of_the_vacuum_level_over_the_held_atoms'_potential": {"r²SCAN+rVV10": 1.11, "RPBE": 1.22, "rev-vdW-DF2": 1.17, "HSE06": 1.2}}, "other_structures": {"others_that_r²SCAN+rVV10_relaxed_to_within_0.01_to_0.2_eV_a_cell": 1, "some_with_other_sites_or_bonds (which needn't be the next lowest)": [{"r²SCAN+rVV10_energy_above_this_one_eV_a_cell": 0.12, "added_atoms": "11 Cl bonded to 1 Ga; 10 H bonded to 1 As; 2 H bonded to 1 As, with at least one of those over 0.6 Å above it; 1 Cl bonded to 2 Ga, with at least one of those over 0.6 Å above it. Broken bonds of the surface's own: 10. New ones: 3."}, {"r²SCAN+rVV10_energy_above_this_one_eV_a_cell": 0.22, "added_atoms": "11 Cl bonded to 1 Ga; 10 H bonded to 1 As; 2 H bonded to 1 As, with at least one of those over 0.6 Å above it; 1 Cl bonded to 2 Ga, with at least one of those over 0.6 Å above it. Broken bonds of the surface's own: 11. New ones: 4."}]}, "structure": {"about": "Relaxed in r²SCAN+rVV10, in Cartesian Å, and without its 36 deepest atoms.", "cell": [[11.98, 0.0, 0.0], [0.0, 11.295, 0.0], [0.0, 0.0, 28.0]], "added": ["Cl 8.73 4.05 15.88", "H 10.86 1.82 15.27", "Cl 5.29 4.54 15.19", "H 8.72 0.99 14.92", "Cl 2.55 2.17 14.67", "Cl 7.44 7.19 14.58", "H 10.53 0.04 13.83", "Cl 5.86 1.38 13.71", "H 3.44 10.48 13.44", "H 5.39 9.42 12.66", "Cl 11.74 3.97 12.28", "H 3.26 8.57 12.10", "Cl 8.03 10.07 12.08", "Cl 0.25 10.03 12.05", "Cl 3.99 4.00 11.98", "H 8.52 5.52 11.74", "H 2.00 2.21 11.39", "H 5.98 2.24 11.24", "Cl 5.93 7.20 10.03", "Cl 2.02 7.09 9.95", "Cl 10.01 7.07 9.93", "H 0.01 5.02 9.42", "H 4.04 5.05 9.38", "H 7.94 5.03 9.36"], "others": ["Ga 7.55 5.05 14.36", "As 9.95 1.38 14.17", "Ga 4.37 2.98 13.87", "Ga 9.78 3.01 12.24", "As 4.02 9.85 12.22", "As 7.73 4.27 12.08", "As 9.98 1.42 10.32", "Ga 11.93 11.26 10.27", "Ga 8.06 11.24 10.25", "Ga 3.99 11.28 10.18", "As 1.97 1.34 10.17", "As 6.02 1.29 10.09", "Ga 9.99 2.74 8.28", "As 11.96 9.86 8.27", "As 8.00 9.84 8.26", "Ga 6.00 8.45 8.24", "As 3.98 9.83 8.23", "Ga 1.97 8.44 8.23", "Ga 2.01 2.81 8.23", "Ga 9.99 8.43 8.22", "As 11.97 4.17 8.18", "Ga 5.99 2.78 8.17", "As 4.01 4.18 8.15", "As 8.00 4.16 8.14"]}, "run_times": ["r²SCAN+rVV10 relaxation of the starting surface in our DFT code, with other functionals' single points (60 atoms): 781 s on 16 vCPUs (AMD EPYC).", "r²SCAN+rVV10 relaxations of a gas in our DFT code, with other functionals' single points, 3 runs (1 to 4 atoms): 89 to 657 s each on 8 vCPUs (AMD EPYC).", "relaxations with the treatment undone, on the learned potential PET-MAD-S (1.6): 23 s on 16 vCPUs (AMD EPYC 9755).", "r²SCAN+rVV10 relaxations of the surfaces that products leave behind, in our DFT code, with other functionals' single points, 3 runs (59 to 80 atoms): 2,319 to 7,629 s each on 16 vCPUs (AMD EPYC, AMD EPYC 9755).", "HSE06 single points in our DFT code, from r²SCAN+rVV10's states (60 atoms): 89 s on one H200.", "basin hopping on the learned potentials PET-MAD-XS and PET-MAD-S (1.6), 2 runs (84 atoms): 1,898 to 2,343 s each on 16 vCPUs (AMD EPYC).", "random changes to structures, with no calculation: 4 s on 4 vCPUs (Intel Xeon).", "relaxations with a learned potential, and not DFT, 4 runs (84 atoms): 1 to 8 s each on one shared H100.", "r²SCAN+rVV10 relaxations of a coverage's candidates in our DFT code, with other functionals' single points, 3 runs (84 atoms): 1,827 to 6,825 s each on 16 vCPUs (AMD EPYC 9755, Intel Xeon).", "HSE06 single points in our DFT code, from r²SCAN+rVV10's states (84 atoms): 117 s on one H100."]}